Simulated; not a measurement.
{"formula": "AgInS2", "space_group": "R-3m", "property": "electric field gradients and quadrupole couplings", "method": {"name": "r²SCAN", "program": "dft", "known_error": "In our tests on 74 crystals, 83 quadrupole couplings of various elements lay typically 10% from the measured ones, and within 25% four times in five, though small ones can be far off."}, "notes": ["The gradients are for atoms at rest. Vzz is the tensor's principal value of largest size. A coupling is the size of eQVzz/h, for the isotope's tabulated quadrupole moment Q (Stone, IAEA, INDC(NDS)-0833, 2021).", "Spin–orbit coupling is left out, which can move the gradients at and beside In. In our tests it moved some heavy elements' by next to nothing, and Bi's in Bi₂Se₃ by over half.", "The remaining notes are on the crystal's structure and ground state.", "The measured crystal that matches it was made under high pressure, and may be only metastable at normal pressure.", "A real form can lie above another if it is made at high pressure or temperature. DFT can also misrank two forms, as r²SCAN puts rutile above anatase, and hcp Co above bcc.", "r²SCAN puts Cu's and Ag's filled d levels too high, so such a compound's gap is typically 0.6 to 1.1 eV too narrow, and can close."], "values": {"sites": {"Ag": {"Vzz_1e21_V_per_m2": -0.168, "asymmetry": 0.0}, "In": {"Vzz_1e21_V_per_m2": 0.55, "asymmetry": 0.0, "Vzz_axis": "along c", "isotope": "115In", "quadrupole_coupling_size_MHz": 10.3, "highest_NQR_line_MHz": 1.71}, "S": {"Vzz_1e21_V_per_m2": -0.61, "asymmetry": 0.0, "isotope": "33S", "quadrupole_coupling_size_MHz": 1.03, "highest_NQR_line_MHz": 0.514}}}, "structure": {"cell": {"a": 3.787, "c": 19.266}, "sites": [["Ag", "3a", 0, 0, 0], ["In", "3b", 0, 0, 0.5], ["S", "6c", 0, 0, 0.2442]], "relaxed_in": "r²SCAN", "starting_structure": "a calculated one from the Materials Project"}, "ground_state": {"method": "r²SCAN", "program": "dft", "energy_above_hull_meV_per_atom": 44, "magnetic_order": "none"}, "notes_on_the_results": {"notes": ["By Löwdin's projections, In's p orbital along the axis of Vzz holds 0.53 electrons, and the two across it 0.51 each on average. These counts move charge from anions to cations, so they compare only between sites with like neighbours, and to about 0.03 electron. So small an imbalance says little about the gradient.", "The remaining notes are on the crystal's structure and ground state.", "The crystal lies 44 meV per atom above another structure of this formula, a measured one (COD 1509402) in space group I-42d."]}, "run_times": {"this_property": ["r²SCAN single point with electric field gradients (4 atoms, 500 k-points): 5 s on 4 vCPUs (AMD EPYC).", "r²SCAN single point (4 atoms, 500 k-points): 2 s on 4 vCPUs (AMD EPYC).", "Together these used 28 vCPU-seconds."]}}